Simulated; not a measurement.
{"material": "HfO2 with Lu on 6.25% of the cation sites and compensating vacancies on 1.56% of the O sites, as a (001) film at +2% biaxial strain", "series": ["HfO2 with 2 X on cation sites and 1 anion vacancy, in a cell of 32 formula units, as a (001) film at +2% strain: the element X changes", "Fluorite oxides with 2 Lu on cation sites and 1 anion vacancy, in a cell of 32 formula units, as a (001) film at +2% strain: the host changes", "HfO2 with 2 Lu on cation sites and 1 anion vacancy, in a cell of 32 formula units, as a (001) film: the strain changes"], "method": "Plane-wave PAW DFT in our DFT code, with static nuclei, in a neutral periodic cell of 32 formula units, Hf30Lu2O63. Structures were searched with the learned potential PET-MAD, which also proposed the steps, and relaxed on r²SCAN+rVV10's forces at the k-point (¼, ¼, ¼). Values in r²SCAN, PBEsol and LDA are each relaxed again in that functional, on its own lattice, and HSE06's are single points on the r²SCAN+rVV10 structures. Energies, gaps and charges are taken on four k-points that include Γ, after a search for lower electronic states, which also tries spin in the main method, and in the others if the gap is narrow. A gap is between the last filled and the first empty level there, a defect's included. The smooth cutoff is centred at 570 eV, or 510 eV in HSE06. The film is a bulk cell with no surfaces, whose plane is held at this strain from the same composition's stress-free polar phase (positive is tensile). It can stretch and shear out of that plane. The polar phase's long axis is a, its polar and spacer layers alternate along b, and its polar axis is c. Space groups are those of the pure oxides. Each phase was tested for a plateau by relaxing its atoms further, towards 0.001 eV/Å, and then its cell if they moved, and any fall of over 0.5 meV per formula unit was kept. The cations are in one fixed quasi-random arrangement. Coordinations are Hoppe's effective ones, with their weighted bond lengths. PET-MAD tried each compensating vacancy or guest anion on each site in turn, separately in each stress-free phase. The search for the tetragonal phase leans against forms in which Hf and Zr lose their eighth bond, and of two searches for a sevenfold phase, one that keeps it whole is preferred to one that half collapses. Each rival phase is clamped to the same plane, in the lowest of the orientations that fit it best. The polar phase has the film's named orientation, and is listed again in its own lowest one, which is the fair match for its rivals. Lattices are in the first one's axes. The orientations that are tried follow the pure phase's shape and symmetry, so with dopants or vacancies an untried one can lie lower. The other methods keep the main one's orientations, which needn't be their lowest, as the functionals differ in how far they favour a denser one. A phase that wasn't found may last in an orientation that fits less well. Two cells' levels are lined up by the mean electrostatic potential at their O atoms. There is no vibrational, surface or interface energy.", "known_errors": ["The checks against measurements give mean differences, for r²SCAN+rVV10 unless another method is named. Our marks were set beforehand. A value's is in brackets, and changes between compositions or stresses have to be within 50% of their size, with 80% going the right way.", "The polar phase's lattice constants, against measured ones of HfO2 with Ce, Y or Zr and of ZrO2: 0.6% off on 16 values (mark 1%). This met our marks.", "The HSE06 gap, against a film of Hf0.5Zr0.5O2: 6% too high on 1 value (mark 10%). This met our marks.", "The tetragonal phase's energy over the monoclinic's at 0 K, against the heats of that change in hot HfO2 and ZrO2: 28% too high on 2 values (mark 30%); the change is 98% off. This missed our marks.", "Whether the dopants with which one lab found a high remanent polarisation (Y, La, Sr, Ba, Nd, Sm and Er) favour polar over monoclinic HfO2, at 6.25%, more than those with a low one (Al, Ga, In, Mg, Co and Ni): 42 of 42 pairs go the right way. This met our marks. The order within either group wasn't tested.", "Which way HfO2's phases move with more Y, Sr, Ba, Mg or Ce, against experiment: 5 of 6 go the right way. This met our marks. The wrong one is Mg's.", "Other dopants weren't checked, nor the effects of vacancies or strain.", "VASP's r²SCAN+rVV10 differs by 6% on 23 energies (of 36 meV per formula unit on average).", "In undoped crystals, on 33 energies (of 47 meV per formula unit on average), the differences from the RPA are 6% for r²SCAN+rVV10, 33% for r²SCAN, 13% for PBEsol, 35% for LDA and 50% for HSE06.", "A doped cell's stress-free phases are searched twice, the second time harder. So a lower form may remain.", "Another quasi-random arrangement of the dopants changed 84 energies between phases by 24% on average, and 28 meV per formula unit at most."], "doubts": ["Some of these results are doubtful; see the notes after them."], "energy_over_the_polar_phase_meV_per_formula_unit": {"monoclinic (P2₁/c)": {"r²SCAN+rVV10": -70.6, "r²SCAN": -87.2, "PBEsol": -85.1, "LDA": -75.7, "HSE06": -86.4, "methods_agree_on_the_sign": "yes"}, "antipolar orthorhombic (Pbca)": {"r²SCAN+rVV10": -26.2, "r²SCAN": -19.9, "PBEsol": -22.8, "LDA": -27.0, "HSE06": -13.9, "methods_agree_on_the_sign": "yes"}, "tetragonal (P4₂/nmc)": {"r²SCAN+rVV10": 27.5, "r²SCAN": 16.1, "PBEsol": 20.4, "LDA": 31.7, "HSE06": 14.1, "methods_agree_on_the_sign": "yes"}, "best-oriented polar": {"r²SCAN+rVV10": -15.9, "r²SCAN": -15.7, "PBEsol": -14.5, "LDA": -14.4, "HSE06": -12.1, "methods_agree_on_the_sign": "yes"}}, "lowest_of_these": {"r²SCAN+rVV10": "monoclinic", "r²SCAN": "monoclinic", "PBEsol": "monoclinic", "LDA": "monoclinic", "HSE06": "monoclinic"}, "changes": {"from": "HfO2 with Lu on 6.25% of the cation sites and compensating vacancies on 1.56% of the O sites, as a (001) film at 0% biaxial strain", "the monoclinic (P2₁/c) phase's energy over that of the polar phase in the film's named orientation, in meV per formula unit": {"r²SCAN+rVV10": -38.1, "r²SCAN": -40.7, "PBEsol": -37.7, "LDA": -38.0, "HSE06": -35.3, "methods_agree_on_the_sign": "yes"}, "the antipolar orthorhombic (Pbca) phase's energy over that of the polar phase in the film's named orientation, in meV per formula unit": {"r²SCAN+rVV10": -12.6, "r²SCAN": -9.8, "PBEsol": -11.7, "LDA": -14.1, "HSE06": -3.9, "methods_agree_on_the_sign": "yes"}, "the best-oriented polar phase's energy over that of the polar phase in the film's named orientation, in meV per formula unit": {"r²SCAN+rVV10": -15.9, "r²SCAN": -15.7, "PBEsol": -14.5, "LDA": -14.4, "HSE06": -12.1, "methods_agree_on_the_sign": "yes"}, "the polar phase's gap, in eV": {"r²SCAN+rVV10": 0.02, "r²SCAN": 0.03, "PBEsol": 0.03, "LDA": 0.02, "HSE06": 0.02, "methods_agree_on_the_sign": "too close to tell"}, "the polar phase's last filled and first empty levels, in eV": {"HSE06": [-0.04, -0.02]}}, "phases": {"polar orthorhombic (Pca2₁)": {"search": "PET-MAD relaxed 17 starts, of which 17 kept this phase, and r²SCAN+rVV10 refined 1.", "r²SCAN+rVV10": {"a_b_c_A": [5.343, 5.13, 5.009], "angles_deg": [89.7, 89.9, 90.0], "volume_per_cation_site_A3": 34.32, "by_element": {"Lu": {"coordination": 6.3, "bond_A": 2.232, "bader_charge_e": 2.21}, "Hf": {"coordination": 6.6, "bond_A": 2.141, "bader_charge_e": 2.73}, "O": {"coordination": 3.3, "bond_A": 2.145, "bader_charge_e": -1.37}}, "mean_anion_shifts_from_fluorite_A": {"tetragonal_along_a": 0.365, "polar_along_c": 0.255, "antipolar_along_c": 0.263}, "mean_stress_in_the_plane_GPa": 8.5, "rms_shift_from_the_pure_phase_A": 0.09}, "r²SCAN": {"a_b_c_A": [5.36, 5.141, 5.028], "angles_deg": [89.7, 89.9, 90.0]}, "PBEsol": {"a_b_c_A": [5.34, 5.129, 5.005], "angles_deg": [89.7, 89.9, 90.0]}, "LDA": {"a_b_c_A": [5.292, 5.087, 4.956], "angles_deg": [89.7, 89.9, 90.0]}, "gap_eV": {"r²SCAN+rVV10": 3.83, "r²SCAN": 3.94, "PBEsol": 3.45, "LDA": 3.39, "HSE06": 4.98}, "lowest_sites_found": [{"what": "anion vacancy", "bonded_sites": ["Hf", "Hf", "Lu"], "nearest_dopant_A": 2.1}]}, "monoclinic (P2₁/c)": {"search": "PET-MAD relaxed 18 starts, of which 18 kept this phase, and r²SCAN+rVV10 refined 2.", "r²SCAN+rVV10": {"a_b_c_A": [5.343, 5.13, 5.128], "angles_deg": [90.2, 99.6, 90.0], "volume_per_cation_site_A3": 34.65, "by_element": {"Lu": {"coordination": 6.3, "bond_A": 2.197, "bader_charge_e": 2.19}, "Hf": {"coordination": 6.6, "bond_A": 2.123, "bader_charge_e": 2.72}, "O": {"coordination": 3.4, "bond_A": 2.128, "bader_charge_e": -1.36}}, "mean_stress_in_the_plane_GPa": -0.1}, "r²SCAN": {"a_b_c_A": [5.36, 5.141, 5.143], "angles_deg": [90.2, 99.7, 90.0]}, "PBEsol": {"a_b_c_A": [5.34, 5.129, 5.131], "angles_deg": [90.2, 99.9, 90.0]}, "LDA": {"a_b_c_A": [5.292, 5.087, 5.087], "angles_deg": [90.2, 100.0, 90.0]}, "gap_eV": {"r²SCAN+rVV10": 3.98, "r²SCAN": 4.08, "PBEsol": 3.58, "LDA": 3.5, "HSE06": 5.13}, "last_filled_and_first_empty_levels'_shifts_from_the_polar_phase_eV": {"HSE06": [0.11, 0.26]}, "lowest_sites_found": [{"what": "anion vacancy", "bonded_sites": ["Hf", "Hf", "Lu"], "nearest_dopant_A": 2.1}]}, "antipolar orthorhombic (Pbca)": {"search": "PET-MAD relaxed 18 starts, of which 18 kept this phase, and r²SCAN+rVV10 refined 1.", "r²SCAN+rVV10": {"a_b_c_A": [5.343, 5.13, 4.931], "angles_deg": [90.0, 90.3, 90.0], "volume_per_cation_site_A3": 33.78, "by_element": {"Lu": {"coordination": 6.4, "bond_A": 2.23, "bader_charge_e": 2.21}, "Hf": {"coordination": 6.7, "bond_A": 2.144, "bader_charge_e": 2.73}, "O": {"coordination": 3.4, "bond_A": 2.146, "bader_charge_e": -1.37}}, "mean_stress_in_the_plane_GPa": 7.0}, "r²SCAN": {"a_b_c_A": [5.36, 5.141, 4.948], "angles_deg": [89.9, 90.3, 90.0]}, "PBEsol": {"a_b_c_A": [5.34, 5.129, 4.93], "angles_deg": [89.9, 90.3, 90.0]}, "LDA": {"a_b_c_A": [5.292, 5.087, 4.886], "angles_deg": [89.9, 90.3, 90.0]}, "gap_eV": {"r²SCAN+rVV10": 3.91, "r²SCAN": 4.06, "PBEsol": 3.53, "LDA": 3.43, "HSE06": 5.1}, "last_filled_and_first_empty_levels'_shifts_from_the_polar_phase_eV": {"HSE06": [-0.04, 0.08]}, "lowest_sites_found": [{"what": "anion vacancy", "bonded_sites": ["Hf", "Hf", "Lu"], "nearest_dopant_A": 2.0}]}, "tetragonal (P4₂/nmc)": {"search": "PET-MAD relaxed 25 starts, of which 24 kept this phase, and r²SCAN+rVV10 refined 1.", "r²SCAN+rVV10": {"a_b_c_A": [5.343, 5.13, 5.067], "angles_deg": [91.1, 86.0, 90.0], "volume_per_cation_site_A3": 34.63, "by_element": {"Lu": {"coordination": 7.2, "bond_A": 2.293, "bader_charge_e": 2.24}, "Hf": {"coordination": 6.2, "bond_A": 2.117, "bader_charge_e": 2.73}, "O": {"coordination": 3.2, "bond_A": 2.125, "bader_charge_e": -1.37}}, "mean_stress_in_the_plane_GPa": 3.8, "rms_shift_from_the_pure_phase_A": 0.36, "share_of_Hf_and_Zr_with_eight_bonds_of_those_that_vacancies_allow": 0.08}, "r²SCAN": {"a_b_c_A": [5.36, 5.141, 5.088], "angles_deg": [91.2, 85.7, 90.0]}, "PBEsol": {"a_b_c_A": [5.34, 5.129, 5.07], "angles_deg": [91.1, 85.7, 90.0]}, "LDA": {"a_b_c_A": [5.292, 5.087, 5.019], "angles_deg": [91.0, 85.8, 90.0]}, "gap_eV": {"r²SCAN+rVV10": 4.8, "r²SCAN": 4.94, "PBEsol": 4.34, "LDA": 4.2, "HSE06": 5.98}, "last_filled_and_first_empty_levels'_shifts_from_the_polar_phase_eV": {"HSE06": [-0.02, 0.98]}, "lowest_sites_found": [{"what": "anion vacancy", "bonded_sites": ["Hf", "Hf", "Hf", "Hf"], "nearest_dopant_A": 4.2}]}, "non-polar orthorhombic (Pbcn)": {"search": "PET-MAD relaxed 2 starts, of which 0 kept this phase, and r²SCAN+rVV10 refined 1.", "not_found": "In r²SCAN+rVV10 it relaxed to a structure nearer to the polar phase. It ended 0.09 Å rms from the pure polar phase, with 0 atoms over 0.7 Å from its sites, and 6% of the way to another variant of it. That end lies at -15.9 meV per formula unit from the polar phase."}, "best-oriented polar": {"search": "PET-MAD relaxed 18 starts, of which 18 kept this phase, and r²SCAN+rVV10 refined 2.", "r²SCAN+rVV10": {"a_b_c_A": [5.343, 5.13, 4.972], "angles_deg": [89.7, 90.2, 90.0], "volume_per_cation_site_A3": 34.07, "by_element": {"Lu": {"coordination": 6.3, "bond_A": 2.228, "bader_charge_e": 2.21}, "Hf": {"coordination": 6.6, "bond_A": 2.136, "bader_charge_e": 2.73}, "O": {"coordination": 3.4, "bond_A": 2.14, "bader_charge_e": -1.37}}, "mean_stress_in_the_plane_GPa": 6.0}, "r²SCAN": {"a_b_c_A": [5.36, 5.141, 4.989], "angles_deg": [89.7, 90.2, 90.0]}, "PBEsol": {"a_b_c_A": [5.34, 5.129, 4.97], "angles_deg": [89.7, 90.2, 90.0]}, "LDA": {"a_b_c_A": [5.292, 5.087, 4.924], "angles_deg": [89.7, 90.2, 90.0]}, "gap_eV": {"r²SCAN+rVV10": 3.88, "r²SCAN": 3.98, "PBEsol": 3.49, "LDA": 3.44, "HSE06": 5.03}, "last_filled_and_first_empty_levels'_shifts_from_the_polar_phase_eV": {"HSE06": [-0.02, 0.04]}}}, "r²SCAN+rVV10_structure_of_the_polar_phase": {"cell_A": [[10.686, 0.0, 0.0], [0.0, 10.26, 0.0], [0.011, 0.044, 10.017]], "fractional_positions": {"Lu": "0.0129 0.0051 0.0014; 0.2289 0.5212 0.2577", "Hf": "0.0151 0.0084 0.4987; 0.9834 0.2451 0.2496; 0.9819 0.2428 0.7507; 0.0158 0.5080 0.0009; 0.0164 0.5069 0.5030; 0.9833 0.7437 0.2486; 0.9832 0.7407 0.7509; 0.2318 0.0095 0.2530; 0.2319 0.0035 0.7454; 0.2592 0.2306 0.9799; 0.2649 0.2417 0.5002; 0.2348 0.5073 0.7509; 0.2654 0.7437 0.9994; 0.2667 0.7448 0.5029; 0.5161 0.0076 0.0022; 0.5176 0.0046 0.5030; 0.5014 0.2355 0.2577; 0.4858 0.2422 0.7502; 0.5137 0.5084 0.9972; 0.5132 0.5108 0.4964; 0.4838 0.7441 0.2492; 0.4847 0.7418 0.7509; 0.7398 0.0065 0.2502; 0.7345 0.0075 0.7523; 0.7662 0.2438 0.0009; 0.7678 0.2430 0.5016; 0.7332 0.5110 0.2497; 0.7326 0.5075 0.7484; 0.7669 0.7398 0.9966; 0.7672 0.7430 0.5006", "O": "0.1460 0.1502 0.1256; 0.1124 0.1441 0.3732; 0.1367 0.1401 0.6209; 0.1187 0.1463 0.8670; 0.0710 0.4053 0.1750; 0.1771 0.4054 0.4370; 0.0660 0.4093 0.6833; 0.1860 0.4087 0.9341; 0.1284 0.6549 0.1216; 0.1106 0.6469 0.3782; 0.1395 0.6406 0.6250; 0.1126 0.6373 0.8725; 0.0693 0.9119 0.1929; 0.1862 0.9133 0.4338; 0.0666 0.9062 0.6768; 0.1861 0.9041 0.9209; 0.3897 0.1404 0.1206; 0.3670 0.1107 0.3713; 0.3900 0.1107 0.6218; 0.3642 0.1002 0.8704; 0.4207 0.3520 0.4068; 0.3167 0.3395 0.6780; 0.4263 0.3435 0.9269; 0.3870 0.6097 0.1239; 0.3676 0.6189 0.3794; 0.3875 0.6065 0.6267; 0.3625 0.6098 0.8743; 0.3208 0.8503 0.1736; 0.4336 0.8459 0.4273; 0.3207 0.8416 0.6773; 0.4364 0.8409 0.9292; 0.6412 0.1411 0.1279; 0.6184 0.1398 0.3799; 0.6394 0.1423 0.6279; 0.6097 0.1421 0.8780; 0.5564 0.4060 0.1731; 0.6754 0.4033 0.4223; 0.5655 0.4059 0.6721; 0.6784 0.4067 0.9246; 0.6352 0.6416 0.1234; 0.6127 0.6424 0.3730; 0.6361 0.6408 0.6221; 0.6138 0.6419 0.8726; 0.5666 0.9136 0.1816; 0.6840 0.9074 0.4283; 0.5679 0.9077 0.6790; 0.6813 0.9098 0.9308; 0.8842 0.1152 0.1291; 0.8638 0.1081 0.3772; 0.8884 0.1084 0.6250; 0.8577 0.1137 0.8722; 0.8149 0.3469 0.1777; 0.9297 0.3439 0.4275; 0.8176 0.3439 0.6762; 0.9331 0.3412 0.9293; 0.8842 0.6072 0.1237; 0.8608 0.6080 0.3736; 0.8868 0.6088 0.6241; 0.8612 0.6014 0.8732; 0.8186 0.8429 0.1744; 0.9319 0.8422 0.4288; 0.8159 0.8418 0.6785; 0.9285 0.8314 0.9245"}}, "notes_on_the_results": {"doubts": ["The cell that is listed as tetragonal is so only on average. It has distorted with the cell's own period, and only 8% of the Hf and Zr that could have eight bonds keep them. An undistorted tetragonal phase would lie higher."]}, "run_times": ["one phase's search with PET-MAD, and its r²SCAN+rVV10 relaxations in our DFT code, 10 runs (95 atoms): 421 to 2,477 s each on 8 vCPUs (AMD EPYC).", "tighter r²SCAN+rVV10 relaxations of the phases in our DFT code, 6 runs (95 atoms): 58 to 125 s each on 8 vCPUs (AMD EPYC, AMD EPYC 9755).", "one phase's r²SCAN+rVV10 relaxations in our DFT code as a clamped film, with starts and steps from PET-MAD, 6 runs (95 atoms): 155 to 324 s each on 8 vCPUs (AMD EPYC, AMD EPYC 9755).", "r²SCAN+rVV10 single points in our DFT code, with a search for lower electronic states and Bader charges (95 atoms): 2,586 s on 8 vCPUs (AMD EPYC 9755).", "the phases, bands and saddle relaxed again in r²SCAN, in our DFT code, with steps from PET-MAD (95 atoms): 5,254 s on 8 vCPUs (AMD EPYC 9755).", "tighter r²SCAN relaxations of the phases in our DFT code (95 atoms): 423 s on 8 vCPUs (AMD EPYC 9755).", "r²SCAN single points in our DFT code, with a search for lower electronic states (95 atoms): 1,080 s on 8 vCPUs (AMD EPYC 9755).", "the phases, bands and saddle relaxed again in PBEsol, in our DFT code, with steps from PET-MAD (95 atoms): 4,206 s on 8 vCPUs (AMD EPYC 9755).", "tighter PBEsol relaxations of the phases in our DFT code (95 atoms): 269 s on 8 vCPUs (AMD EPYC 9755).", "PBEsol single points in our DFT code, with a search for lower electronic states (95 atoms): 267 s on 8 vCPUs (AMD EPYC 9755).", "the phases, bands and saddle relaxed again in LDA, in our DFT code, with steps from PET-MAD (95 atoms): 3,012 s on 8 vCPUs (AMD EPYC 9755).", "tighter LDA relaxations of the phases in our DFT code (95 atoms): 333 s on 8 vCPUs (AMD EPYC 9755).", "LDA single points in our DFT code, with a search for lower electronic states (95 atoms): 317 s on 8 vCPUs (AMD EPYC 9755).", "HSE06 single points in our DFT code, with a search for lower electronic states, 3 runs (95 atoms): 15 to 85 s each on one H100."]}